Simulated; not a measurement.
{"material": "amorphous In₈Se₅₆S₃₆", "family": "infrared chalcogenide glasses", "design": {"base": "Se", "second": "S", "second_percent": 36, "third": "In", "third_percent": 8, "fourth": null, "fourth_percent": 0}, "nominal_atomic_percent": {"In": 8.0, "S": 36.0, "Se": 56.0}, "method": "One cell of this glass, which learned potentials quenched from the melt and DFT then relaxed. One cell's values scatter about the glass's. The melts were cooled under a load, which was chosen to bring six trial glasses near their measured densities. So fast a quench leaves more disorder than a real glass has, and the composition may really crystallise or unmix. VASP then calculated the cells in r²SCAN+rVV10 at one k-point, without spin. A cell counts as relaxed if no force is over 0.15 eV/Å. A learned potential proposes how the ions follow a strain or a field, and directions in which it slides are pinned. That can leave one cell's modulus a fifth too high. The moduli are Voigt's averages, an upper bound. Neighbours are counted within 0.4 Å of the sum of their covalent radii but not across four-membered rings, and their means are over the atoms. The mean bond length averages each kind of bond's median. The formation energy is from the elements' crystals and molecules, whose runs had their own cutoff and k-meshes, with no correction. The electrons' responses are plain r²SCAN's. The spectrum is of independent electrons on a finer mesh, with the empty bands raised by HSE06's shift. Tauc's line is fitted where α is 100,000 to 400,000 per cm. The index is at 1550 nm, from that spectrum alone. The index leaves out the defects' absorption, below the Tauc gap or under 0.25 eV in r²SCAN. A nearly gapless cell's index can be a fifth from the others'.", "check_against_measurements": {"summary": "Against measurements on chalcogenide films and glasses, this method's mean error, and its root-mean-square error in a change, were: density 3% low and 4% (32 cases, and 1 with no value); Young's modulus 14% low and 20% (32 cases); index 7% high and 11% (18 cases); dielectric constant κ 4% high and 24% (8 cases, and 2 with no value); Tauc gap 22% low and 29% (27 cases). Over amorphous materials of all sorts, they were 1% high and 2% for 50 bond lengths, and 1% high and 13% for 53 coordination numbers. Between like materials the Tauc gap did no better than predicting no change. There were too few cases to judge dielectric constant κ. No formation energy or thermal conductivity was compared.", "properties": {"density": {"bar": "met", "least_change_taken_as_resolved": "10%"}, "Young's modulus": {"bar": "missed, with an error in a change of 20%, against a bar of 13% and 44% for predicting no change", "least_change_taken_as_resolved": "22%"}, "refractive index": {"bar": "missed, with an error in a change of 11%, against a bar of 3.5% and 22% for predicting no change", "least_change_taken_as_resolved": "13%"}, "mean bond length": {"bar": "missed, with an error in a change of 2.7% among films, against a bar of 2% and 22% for predicting no change", "least_change_taken_as_resolved": "4%"}, "mean coordination number": {"bar": "missed, with an error in a change of 13% (15% among films), against a bar of 10% and 69% for predicting no change", "least_change_taken_as_resolved": "17%"}}, "failed": {"Tauc gap, between like materials": "an error in a change of 29%, against a bar of 9% and 24% for predicting no change"}}, "atoms_in_the_cell": {"In": 8, "S": 36, "Se": 56}, "density_g_per_cm3": 3.706, "youngs_modulus_gpa": 14.431, "mean_coordination": 2.3, "mean_bond_length_angstrom": 2.372, "formation_energy_ev_per_atom": -0.008, "bulk_modulus_gpa": 10.933, "shear_modulus_gpa": 5.637, "failures": [], "structure_from_the_learned_potential": {"cubic_cell_side_angstrom": 14.256, "positions_angstrom": {"In": [[8.509, 1.251, 4.959], [1.919, 10.728, 2.097], [3.215, 7.366, 2.77], [3.473, 10.027, 5.31], [8.532, 12.672, 7.244], [4.958, 12.892, 8.848], [5.853, 12.891, 4.374], [5.942, 9.64, 2.115]], "S": [[0.778, 0.313, 11.62], [1.064, 5.513, 5.094], [7.003, 0.813, 12.263], [13.583, 11.184, 1.969], [1.224, 10.994, 12.962], [11.961, 13.808, 0.494], [6.389, 11.821, 10.594], [12.655, 1.971, 9.756], [11.625, 11.017, 6.721], [0.304, 1.963, 2.635], [6.502, 11.847, 0.963], [5.842, 6.28, 10.117], [7.724, 6.358, 6.039], [10.402, 5.847, 0.344], [11.498, 6.886, 1.646], [4.872, 4.847, 4.982], [8.548, 13.833, 12.973], [9.947, 13.654, 5.55], [1.387, 6.933, 6.554], [12.44, 1.282, 13.752], [13.112, 4.598, 12.841], [0.592, 14.232, 2.927], [6.869, 4.621, 5.404], [0.382, 5.902, 12.474], [5.144, 1.642, 7.224], [9.93, 2.945, 1.598], [10.574, 6.821, 8.508], [11.976, 6.005, 5.556], [10.601, 9.233, 12.55], [4.033, 9.743, 11.507], [10.784, 7.611, 5.29], [6.144, 12.059, 6.78], [1.932, 12.308, 0.093], [6.281, 1.72, 13.922], [8.108, 3.78, 1.82], [11.458, 0.09, 2.395]], "Se": [[8.486, 11.923, 1.931], [10.251, 12.234, 10.246], [10.295, 14.178, 11.768], [13.407, 11.504, 12.405], [12.969, 2.627, 5.436], [12.025, 10.203, 13.935], [0.093, 9.489, 8.876], [3.225, 9.788, 7.85], [4.293, 4.456, 12.251], [12.916, 8.538, 10.443], [5.951, 9.722, 10.272], [4.4, 1.158, 9.216], [3.317, 4.552, 8.231], [3.447, 2.121, 0.997], [3.343, 12.265, 4.012], [3.659, 9.115, 0.839], [7.242, 8.512, 13.121], [9.374, 0.785, 2.136], [1.333, 5.794, 8.46], [13.567, 6.078, 3.863], [2.331, 2.997, 2.85], [0.578, 1.87, 10.068], [1.342, 0.143, 6.476], [11.289, 5.834, 12.524], [2.573, 11.955, 8.441], [4.966, 6.218, 8.098], [13.091, 9.425, 6.861], [12.474, 6.381, 9.568], [4.205, 6.578, 13.246], [8.897, 7.086, 4.255], [7.733, 11.048, 3.96], [14.091, 13.628, 4.941], [0.727, 2.536, 6.478], [12.397, 12.741, 9.553], [7.384, 1.997, 7.591], [12.048, 0.441, 8.262], [3.128, 7.816, 11.454], [10.598, 9.015, 1.971], [9.099, 7.295, 10.022], [7.793, 5.304, 10.217], [1.25, 5.865, 1.561], [4.629, 5.093, 2.8], [7.076, 3.81, 14.119], [8.095, 0.32, 9.011], [12.364, 9.882, 3.257], [5.266, 8.429, 4.378], [0.408, 7.299, 14.182], [0.378, 1.221, 13.611], [6.225, 1.065, 3.807], [8.682, 10.318, 12.837], [1.447, 8.947, 4.051], [9.869, 3.472, 5.09], [9.779, 10.406, 7.816], [7.54, 7.835, 1.099], [2.609, 3.246, 13.322], [11.137, 3.027, 6.976]]}}, "structure_relaxed_by_dft": {"cubic_cell_side_angstrom": 14.277, "positions_angstrom": {"In": [[8.412, 1.4, 5.118], [2.127, 10.979, 2.07], [3.459, 7.684, 3.083], [3.713, 10.43, 5.43], [8.404, 12.517, 6.892], [5.29, 13.044, 8.748], [5.857, 13.103, 3.872], [6.132, 9.808, 2.217]], "S": [[0.574, 0.31, 11.706], [1.168, 5.676, 5.12], [6.699, 14.268, 12.232], [13.936, 11.474, 1.653], [1.684, 11.014, 12.829], [11.521, 13.981, 0.43], [6.6, 11.104, 10.019], [12.34, 1.93, 10.024], [11.32, 10.886, 6.225], [14.22, 2.036, 2.752], [6.208, 12.239, 1.214], [6.23, 5.526, 10.255], [7.625, 6.321, 5.985], [10.919, 5.867, 1.559], [11.978, 7.554, 1.804], [4.79, 4.903, 4.915], [8.154, 12.908, 12.887], [9.985, 13.882, 5.649], [1.564, 7.013, 6.639], [12.24, 1.348, 13.723], [13.067, 4.765, 13.377], [0.116, 0.018, 3.003], [6.784, 4.605, 5.247], [14.041, 6.331, 12.596], [5.121, 1.716, 7.353], [9.364, 3.258, 2.058], [10.636, 7.284, 8.611], [12.039, 5.912, 5.245], [11.22, 8.792, 12.48], [4.275, 9.321, 11.446], [10.784, 7.498, 5.296], [5.916, 12.183, 6.443], [2.276, 12.412, 14.175], [6.418, 1.369, 13.641], [7.791, 3.9, 0.934], [11.09, 0.289, 2.339]], "Se": [[8.385, 12.287, 1.668], [9.992, 11.924, 10.039], [10.065, 13.421, 11.977], [13.866, 11.422, 12.219], [12.885, 2.77, 5.719], [12.461, 10.141, 13.725], [0.074, 10.048, 8.243], [3.186, 9.856, 8.047], [4.519, 4.199, 12.843], [13.462, 8.836, 10.111], [5.638, 9.257, 9.592], [4.251, 1.132, 9.287], [3.387, 4.464, 8.256], [3.123, 2.011, 1.211], [3.265, 12.571, 3.978], [3.83, 9.207, 0.954], [7.681, 8.206, 13.214], [8.992, 0.989, 2.213], [1.513, 5.859, 8.531], [13.783, 6.635, 3.937], [1.975, 2.918, 3.03], [0.264, 1.935, 10.254], [0.984, 14.251, 6.61], [10.943, 5.37, 13.666], [2.88, 11.915, 9.012], [5.175, 5.988, 8.346], [12.916, 9.438, 6.468], [12.721, 6.792, 9.193], [4.508, 6.405, 13.588], [8.84, 7.159, 4.298], [7.961, 11.355, 3.821], [13.662, 13.725, 5.053], [0.628, 2.444, 6.69], [12.071, 12.676, 9.277], [7.311, 1.931, 7.833], [11.724, 0.556, 8.383], [3.259, 7.465, 11.813], [10.783, 9.545, 2.081], [9.354, 6.887, 10.319], [8.249, 4.819, 9.813], [1.142, 6.022, 1.621], [4.457, 5.305, 2.749], [7.948, 3.037, 13.212], [7.915, 14.177, 8.946], [12.542, 10.641, 3.158], [5.468, 8.699, 4.597], [0.779, 7.546, 0.024], [0.161, 1.109, 13.729], [6.101, 1.363, 3.958], [9.214, 9.795, 12.446], [1.626, 9.209, 4.193], [9.859, 3.593, 5.109], [9.539, 10.223, 7.403], [7.84, 8.06, 1.276], [2.508, 3.233, 13.556], [10.975, 3.421, 7.147]]}}, "run_times": ["melt and quench on a learned NEP in LAMMPS, and an anneal on PET-MAD-S 1.6, 6 runs (100 atoms): 1,178 to 1,317 s each on 4 vCPUs (AMD EPYC).", "r²SCAN+rVV10 relaxation in VASP, 6 runs (100 atoms): 886 to 3,330 s each on 16 vCPUs (AMD EPYC, Intel Xeon).", "a step, with no result, 4 runs: 82 to 222 s each on 16 vCPUs (AMD EPYC, Intel Xeon).", "r²SCAN+rVV10 elastic constants in VASP, with no result: 1,812 s on 16 vCPUs (AMD EPYC).", "HSE06 levels in VASP, 4 runs (100 atoms): 224 to 1,742 s each on 16 vCPUs (AMD EPYC, Intel Xeon).", "r²SCAN optical spectrum in VASP, 4 runs (100 atoms): 678 to 1,029 s each on 16 vCPUs (AMD EPYC, Intel Xeon).", "r²SCAN+rVV10 elastic constants in VASP, 5 runs (100 atoms): 951 to 2,266 s each on 16 vCPUs (AMD EPYC, Intel Xeon)."]}